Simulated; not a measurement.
{"formula": "Ti2AlN", "space_group": "R-3m", "property": "orbital make-up of the electronic states", "method": {"name": "r²SCAN, with Löwdin's projections of the states", "program": "our DFT code", "known_error": "In our tests on 61 crystals, our DFT code and VASP agreed within 0.05 eV on a centre and 1 point on a share nine times in ten, but another choice of orbitals often changes a share by 10 to 60% of itself, and typically moves a centre by 0.1 eV, or by 0.3 for an early metal's d and 0.7 for a metal's p."}, "notes": ["Our DFT code projects the states on free atoms' orbitals, made orthogonal by Löwdin's method, and our own script averages over energy, so counts and shares are approximate.", "A shell's centre is the mean energy of the middle 80% of its filled states, over all its element's atoms, and its marks are the means around their 10% and 90% points. Its count includes its share of the bonds, so a formally empty shell has one too.", "What a shell has below the lowest energy that is counted, as in the 2s bands of N, O and F, is left out, so its count can be short.", "Energies are from the Fermi level, and states are counted down to −12 eV. A shell may have gaps between its marks, so its centre is a mean and needn't be a level. Weight in a distant band can pull a mark far out, and the centre too.", "Densities of states are of both spins, and are converged to about 5%, except beside narrow peaks and in dips. Those at the Fermi level are averaged over about 0.1 eV, so beside a steep edge they take in its tail.", "The rest of the states lies in shells that aren't named, such as most elements' outer s, or in no orbital, as between the atoms. Most metals' empty p shells aren't projected on, so their neighbours' counts and shares take in part of that weight."], "caution": "The crystal's structure or ground state is in some doubt; see the notes after the results.", "values": {"filled_shells": {"Ti 3d": {"electrons_per_atom": 2.7, "centre_eV": -2.56, "lower_mark_eV": -6.0, "upper_mark_eV": -0.4}, "Al 3p": {"electrons_per_atom": 2.4, "centre_eV": -3.16, "lower_mark_eV": -7.0, "upper_mark_eV": -1.0}, "N 2p": {"electrons_per_atom": 4.1, "centre_eV": -5.6, "lower_mark_eV": -6.8, "upper_mark_eV": -4.5}}, "states_at_the_fermi_level_per_eV_per_atom": 0.44, "mean_states_per_eV_per_atom_in_ranges_from_the_fermi_level": {"−1.5 to 0 eV": 0.47, "−0.3 to 0 eV": 0.46, "0 to 0.3 eV": 0.42, "0 to 1.5 eV": 0.74}, "shares_at_the_fermi_level_percent": {"Ti 3d": 86, "Al 3p": 7, "N 2p": 2, "the rest": 5}, "states_at_the_fermi_level_per_eV_per_atom_of_its_element": {"Ti 3d": 0.75, "Al 3p": 0.13, "N 2p": 0.042}}, "structure": {"cell": {"a": 2.973, "c": 20.651}, "sites": [["Ti", "6c", 0, 0, 0.2231], ["Al", "3a", 0, 0, 0], ["N", "3b", 0, 0, 0.5]], "relaxed_in": "r²SCAN", "starting_structure": "a calculated one from the Alexandria database"}, "ground_state": {"method": "r²SCAN", "program": "our DFT code", "energy_above_hull_meV_per_atom": 68, "magnetic_order": "none"}, "notes_on_the_results": {"notes": ["Within 1.5 eV of the Fermi level the density of states, per eV and atom and averaged over about 0.1 eV, is highest (1.10) at +0.65 eV. It stays above half of that from +0.33 to +1.48 eV. Within 1.5 eV of the Fermi level it is lowest (0.35) at −0.50 eV.", "The remaining notes are on the crystal's structure and ground state.", "The crystal lies 68 meV per atom above another structure of this formula, one from the Materials Project in space group P6_3/mmc."]}, "run_times": {"this_property": ["Our DFT code, r²SCAN single point with density of states (4 atoms, 14×14×14 k-mesh, 26×26×26 k-mesh for the density of states): 12 s on 16 vCPUs (AMD EPYC)."]}}